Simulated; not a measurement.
{"series": "the step X–Y + HF → X–F + H–Y (X and Y are the bond's own atoms), at the bonds of one interface in a stack of amorphous SiO₂ on β-Ga₂O₃(-201), at interface 1, β-Ga₂O₃(-201) under amorphous SiO₂", "what_changes": "the bond", "about": "These values are gathered from the members' own records, and the series may have further members that aren't given here. A pair of members is compared in the methods that have both. The methods disagree on it if two put it in opposite orders, each by more than any stated margin, and it's otherwise too close to tell if one is within that margin. Signs are counted likewise. A percentage is null where the mean size is within the margin. Agreement between methods doesn't show that they're right.", "quantities": [{"quantity": "the barrier from the start, in eV", "methods_and_checks": ["Plane-wave PAW DFT, with waves that fade out about a cutoff of 510 eV and end at 561, the one k-point (¼, ¼, ¼) and 0.01 eV of Gaussian smearing. A learned potential proposed each route, and r²SCAN and HSE06 each relaxed its ends and its elastic band, unless a member's note says otherwise. The other hybrids are single points on HSE06's path, and the other functionals on r²SCAN's. Each member has its own lowest route, so the partner atoms can differ, as well as what the series changes. A route has a start and an end. Each is this route's own local minimum, with the reactants or the products side by side, and their lowest form can lie well under it. Against 10 measured activation energies of H₂'s reaction with dangling bonds and of the H's loss, with zero-point terms, HSE06 was 0.35 eV off on average (16% of their size). That missed our marks, but beat predicting no change between like cases. The others' mean misses were: HISS 0.36 eV (17%), r²SCAN 0.39 eV (18%). At the Si and Ge of a channel, its barriers counted from H₂ in the gas were on average 0.33 eV too low (21%), and its energies to free an H atom 0.48 eV too high (18%). Some of the measured barriers count from H₂ dissolved in the oxide, which could move that first error by 0.1 eV (6%) either way. Those are all in Si, SiGe, SiC or SiO₂, and no other material's, passivant's or step's energy was checked. On amorphous SiO₂ on β-Ga₂O₃(-201): In HSE06 the clean stack has filled states on O up to 0.4 eV over the crystal's valence edge, which can take a hole from a defect."], "members": [{"member": "one of the stack's own Ga–O bonds, at Ga58–O185, 0.0 Å into the β-Ga₂O₃ from interface 1, β-Ga₂O₃(-201) under amorphous SiO₂", "note": "In HSE06 and r²SCAN an atom over 5 Å away moves by over 0.4 Å between the ends, so the energies may include a change in the stack itself."}, {"member": "one of the stack's own Si–O bonds, at Si182–O220, 1.7 Å into the amorphous SiO₂ from interface 1, β-Ga₂O₃(-201) under amorphous SiO₂", "note": "In HSE06 and r²SCAN the step between the relaxed ends differs from its name, as O203–H251 also forms. In HSE06 and r²SCAN the program warned that an end may lie above its minimum, which would make the barrier from it too low. In HSE06 and r²SCAN the top is that of the reactants' approach, and F250–H251 breaks between later images, so no rates are given. In r²SCAN another route's start, with the reactants placed otherwise, lies 0.09 eV under this one's, so the barrier from there is that much higher.", "HSE06": 0.87, "HISS": 0.91, "r²SCAN": 0.82, "r²SCAN+rVV10": 0.82, "RPBE": 0.84}]}, {"quantity": "the reverse barrier, in eV", "methods_and_checks": ["Plane-wave PAW DFT, with waves that fade out about a cutoff of 510 eV and end at 561, the one k-point (¼, ¼, ¼) and 0.01 eV of Gaussian smearing. A learned potential proposed each route, and r²SCAN and HSE06 each relaxed its ends and its elastic band, unless a member's note says otherwise. The other hybrids are single points on HSE06's path, and the other functionals on r²SCAN's. Each member has its own lowest route, so the partner atoms can differ, as well as what the series changes. A route has a start and an end. Each is this route's own local minimum, with the reactants or the products side by side, and their lowest form can lie well under it. Against 10 measured activation energies of H₂'s reaction with dangling bonds and of the H's loss, with zero-point terms, HSE06 was 0.35 eV off on average (16% of their size). That missed our marks, but beat predicting no change between like cases. The others' mean misses were: HISS 0.36 eV (17%), r²SCAN 0.39 eV (18%). At the Si and Ge of a channel, its barriers counted from H₂ in the gas were on average 0.33 eV too low (21%), and its energies to free an H atom 0.48 eV too high (18%). Some of the measured barriers count from H₂ dissolved in the oxide, which could move that first error by 0.1 eV (6%) either way. Those are all in Si, SiGe, SiC or SiO₂, and no other material's, passivant's or step's energy was checked. On amorphous SiO₂ on β-Ga₂O₃(-201): In HSE06 the clean stack has filled states on O up to 0.4 eV over the crystal's valence edge, which can take a hole from a defect."], "members": [{"member": "one of the stack's own Ga–O bonds, at Ga58–O185, 0.0 Å into the β-Ga₂O₃ from interface 1, β-Ga₂O₃(-201) under amorphous SiO₂", "note": "In HSE06 and r²SCAN an atom over 5 Å away moves by over 0.4 Å between the ends, so the energies may include a change in the stack itself.", "HSE06": 1.08, "HISS": 1.3, "r²SCAN": 0.99, "r²SCAN+rVV10": 0.96, "RPBE": 0.46}, {"member": "one of the stack's own Si–O bonds, at Si182–O220, 1.7 Å into the amorphous SiO₂ from interface 1, β-Ga₂O₃(-201) under amorphous SiO₂", "note": "In HSE06 and r²SCAN the step between the relaxed ends differs from its name, as O203–H251 also forms. In HSE06 and r²SCAN the program warned that an end may lie above its minimum, which would make the barrier from it too low. In HSE06 and r²SCAN the top is that of the reactants' approach, and F250–H251 breaks between later images, so no rates are given. In r²SCAN another route's start, with the reactants placed otherwise, lies 0.09 eV under this one's, so the barrier from there is that much higher.", "HSE06": 1.9, "HISS": 2.0, "r²SCAN": 1.86, "r²SCAN+rVV10": 1.84, "RPBE": 1.63}], "agreement": {"margin": 0.05, "all methods": {"on_each_member's_sign": {"agree": 2, "disagree": 0}, "on_each_pair's_order": {"agree": 1, "disagree": 0}}, "HISS against HSE06": {"on_each_member's_sign": {"agree": 2, "disagree": 0}, "on_each_pair's_order": {"agree": 1, "disagree": 0}, "mean_difference": 0.16, "mean_absolute_difference_as_percent_of_the_mean_size": 10.7, "mean_absolute_difference_in_changes_between_members_as_percent_of_their_mean_size": 14.6}, "r²SCAN against HSE06": {"on_each_member's_sign": {"agree": 2, "disagree": 0}, "on_each_pair's_order": {"agree": 1, "disagree": 0}, "mean_difference": -0.065, "mean_absolute_difference_as_percent_of_the_mean_size": 4.4, "mean_absolute_difference_in_changes_between_members_as_percent_of_their_mean_size": 6.1}, "r²SCAN+rVV10 against HSE06": {"on_each_member's_sign": {"agree": 2, "disagree": 0}, "on_each_pair's_order": {"agree": 1, "disagree": 0}, "mean_difference": -0.09, "mean_absolute_difference_as_percent_of_the_mean_size": 6.0, "mean_absolute_difference_in_changes_between_members_as_percent_of_their_mean_size": 7.3}, "RPBE against HSE06": {"on_each_member's_sign": {"agree": 2, "disagree": 0}, "on_each_pair's_order": {"agree": 1, "disagree": 0}, "mean_difference": -0.445, "mean_absolute_difference_as_percent_of_the_mean_size": 29.9, "mean_absolute_difference_in_changes_between_members_as_percent_of_their_mean_size": 42.7}}}, {"quantity": "the reaction energy, in eV", "methods_and_checks": ["Plane-wave PAW DFT, with waves that fade out about a cutoff of 510 eV and end at 561, the one k-point (¼, ¼, ¼) and 0.01 eV of Gaussian smearing. A learned potential proposed each route, and r²SCAN and HSE06 each relaxed its ends and its elastic band, unless a member's note says otherwise. The other hybrids are single points on HSE06's path, and the other functionals on r²SCAN's. Each member has its own lowest route, so the partner atoms can differ, as well as what the series changes. A route has a start and an end. Each is this route's own local minimum, with the reactants or the products side by side, and their lowest form can lie well under it. Against 10 measured activation energies of H₂'s reaction with dangling bonds and of the H's loss, with zero-point terms, HSE06 was 0.35 eV off on average (16% of their size). That missed our marks, but beat predicting no change between like cases. The others' mean misses were: HISS 0.36 eV (17%), r²SCAN 0.39 eV (18%). At the Si and Ge of a channel, its barriers counted from H₂ in the gas were on average 0.33 eV too low (21%), and its energies to free an H atom 0.48 eV too high (18%). Some of the measured barriers count from H₂ dissolved in the oxide, which could move that first error by 0.1 eV (6%) either way. Those are all in Si, SiGe, SiC or SiO₂, and no other material's, passivant's or step's energy was checked. On amorphous SiO₂ on β-Ga₂O₃(-201): In HSE06 the clean stack has filled states on O up to 0.4 eV over the crystal's valence edge, which can take a hole from a defect."], "members": [{"member": "one of the stack's own Ga–O bonds, at Ga58–O185, 0.0 Å into the β-Ga₂O₃ from interface 1, β-Ga₂O₃(-201) under amorphous SiO₂", "note": "In HSE06 and r²SCAN an atom over 5 Å away moves by over 0.4 Å between the ends, so the energies may include a change in the stack itself.", "HSE06": 0.17, "HISS": 0.09, "r²SCAN": 0.12, "r²SCAN+rVV10": 0.11, "RPBE": 0.42}, {"member": "one of the stack's own Si–O bonds, at Si182–O220, 1.7 Å into the amorphous SiO₂ from interface 1, β-Ga₂O₃(-201) under amorphous SiO₂", "note": "In HSE06 and r²SCAN the step between the relaxed ends differs from its name, as O203–H251 also forms. In HSE06 and r²SCAN the program warned that an end may lie above its minimum, which would make the barrier from it too low. In HSE06 and r²SCAN the top is that of the reactants' approach, and F250–H251 breaks between later images, so no rates are given. In r²SCAN another route's start, with the reactants placed otherwise, lies 0.09 eV under this one's, so the barrier from there is that much higher.", "HSE06": -1.03, "HISS": -1.09, "r²SCAN": -1.04, "r²SCAN+rVV10": -1.03, "RPBE": -0.79}], "agreement": {"margin": 0.05, "all methods": {"on_each_member's_sign": {"agree": 2, "disagree": 0}, "on_each_pair's_order": {"agree": 1, "disagree": 0}}, "HISS against HSE06": {"on_each_member's_sign": {"agree": 2, "disagree": 0}, "on_each_pair's_order": {"agree": 1, "disagree": 0}, "mean_difference": -0.07, "mean_absolute_difference_as_percent_of_the_mean_size": 11.7, "mean_absolute_difference_in_changes_between_members_as_percent_of_their_mean_size": 1.7}, "r²SCAN against HSE06": {"on_each_member's_sign": {"agree": 2, "disagree": 0}, "on_each_pair's_order": {"agree": 1, "disagree": 0}, "mean_difference": -0.03, "mean_absolute_difference_as_percent_of_the_mean_size": 5.0, "mean_absolute_difference_in_changes_between_members_as_percent_of_their_mean_size": 3.3}, "r²SCAN+rVV10 against HSE06": {"on_each_member's_sign": {"agree": 2, "disagree": 0}, "on_each_pair's_order": {"agree": 1, "disagree": 0}, "mean_difference": -0.03, "mean_absolute_difference_as_percent_of_the_mean_size": 5.0, "mean_absolute_difference_in_changes_between_members_as_percent_of_their_mean_size": 5.0}, "RPBE against HSE06": {"on_each_member's_sign": {"agree": 2, "disagree": 0}, "on_each_pair's_order": {"agree": 1, "disagree": 0}, "mean_difference": 0.245, "mean_absolute_difference_as_percent_of_the_mean_size": 40.8, "mean_absolute_difference_in_changes_between_members_as_percent_of_their_mean_size": 0.8}}}, {"quantity": "the top's height over the separated reactants, with the site neutral, any molecule in the gas and any carrier at the band edge of β-Ga₂O₃, in eV", "methods_and_checks": ["Plane-wave PAW DFT, with waves that fade out about a cutoff of 510 eV and end at 561, the one k-point (¼, ¼, ¼) and 0.01 eV of Gaussian smearing. A learned potential proposed each route, and r²SCAN and HSE06 each relaxed its ends and its elastic band, unless a member's note says otherwise. The other hybrids are single points on HSE06's path, and the other functionals on r²SCAN's. Each member has its own lowest route, so the partner atoms can differ, as well as what the series changes. A route has a start and an end. Each is this route's own local minimum, with the reactants or the products side by side, and their lowest form can lie well under it. Against 10 measured activation energies of H₂'s reaction with dangling bonds and of the H's loss, with zero-point terms, HSE06 was 0.35 eV off on average (16% of their size). That missed our marks, but beat predicting no change between like cases. The others' mean misses were: HISS 0.36 eV (17%), r²SCAN 0.39 eV (18%). At the Si and Ge of a channel, its barriers counted from H₂ in the gas were on average 0.33 eV too low (21%), and its energies to free an H atom 0.48 eV too high (18%). Some of the measured barriers count from H₂ dissolved in the oxide, which could move that first error by 0.1 eV (6%) either way. Those are all in Si, SiGe, SiC or SiO₂, and no other material's, passivant's or step's energy was checked. On amorphous SiO₂ on β-Ga₂O₃(-201): In HSE06 the clean stack has filled states on O up to 0.4 eV over the crystal's valence edge, which can take a hole from a defect."], "members": [{"member": "one of the stack's own Ga–O bonds, at Ga58–O185, 0.0 Å into the β-Ga₂O₃ from interface 1, β-Ga₂O₃(-201) under amorphous SiO₂", "note": "In HSE06 and r²SCAN an atom over 5 Å away moves by over 0.4 Å between the ends, so the energies may include a change in the stack itself."}, {"member": "one of the stack's own Si–O bonds, at Si182–O220, 1.7 Å into the amorphous SiO₂ from interface 1, β-Ga₂O₃(-201) under amorphous SiO₂", "note": "In HSE06 and r²SCAN the step between the relaxed ends differs from its name, as O203–H251 also forms. In HSE06 and r²SCAN the program warned that an end may lie above its minimum, which would make the barrier from it too low. In HSE06 and r²SCAN the top is that of the reactants' approach, and F250–H251 breaks between later images, so no rates are given. In r²SCAN another route's start, with the reactants placed otherwise, lies 0.09 eV under this one's, so the barrier from there is that much higher.", "HSE06": 0.99, "HISS": 0.95, "r²SCAN": 0.72, "r²SCAN+rVV10": 0.54, "RPBE": 1.41}]}]}